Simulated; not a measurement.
{"formula": "GdHPo", "space_group": "P-6m2", "property": "relaxed structure and formation energy", "method": {"name": "r²SCAN", "program": "our DFT code", "known_error": "On compounds other than oxides and halides in our tests, it missed measured formation enthalpies by 0.06 eV per atom and volumes by 1.6% on average."}, "notes": ["DFT took every step of the relaxation. No distortion of lower symmetry was looked for, except any that an order of spins or orbitals brings, so the crystal may be unstable against one.", "The values with spin–orbit coupling rest on a further run, with no atom moved and the spins started along c. All the others leave it out. In our tests on six compounds, our DFT code and VASP differed by 0.01 eV per atom on average in the coupling's effect on the formation energy.", "The hull is built from a list of measured and predicted phases of these elements, in the same method. Most of those were relaxed by a learned potential and then loosely by DFT, which in a few left the potential's cell as it was.", "Without spin–orbit coupling, which lowers free atoms of Tl, Pb, Bi and Po, the cohesive energy is too high.", "The density takes Po's mass number as 209.", "The formation energy leaves out zero-point energy, which matters with so much hydrogen.", "Our list of phases has no other structure of this formula, so none was compared.", "Nearly all the compounds of Po from which the hull is built are copies of like elements' compounds, so a missing competing phase is likelier than usual.", "Polonium has no stable isotope, so this crystal is radioactive.", "Its gap is called direct or indirect in the zone of the magnetic cell, which is twice as large as the crystal's primitive cell and folds its bands.", "Without spin–orbit coupling, the gap in r²SCAN of a compound of Pb, Bi or Po can be far wider than the real one, as it is in PbTe and Bi₂Te₃.", "With spin–orbit coupling a gap in r²SCAN is usually too narrow, so it needn't be nearer the real one than the gap without.", "r²SCAN can choose the wrong magnetic order, or give one to a crystal that really has none."], "structure": {"cell": {"a": 4.104, "c": 4.398}, "sites": [["Gd", "1a", 0, 0, 0], ["H", "1c", "1/3", "2/3", 0], ["Po", "1f", "2/3", "1/3", 0.5]], "relaxed_in": "r²SCAN", "before_relaxation": {"source": "a guess, made by putting other elements into another crystal's structure, with its cell estimated from like compounds, by learned potentials and a fit to DFT's volumes", "space_group": "P-6m2", "cell": {"a": 4.088, "c": 4.448}, "sites": [["Gd", "1a", 0, 0, 0], ["H", "1c", "1/3", "2/3", 0], ["Po", "1f", "2/3", "1/3", 0.5]]}}, "values": {"formation_energy_eV_per_atom": -1.111, "energy_above_hull_meV_per_atom": 0, "cohesive_energy_eV_per_atom": 3.95, "band_gap_eV": 1.84, "gap_is_direct": false, "least_direct_gap_eV": 1.97, "density_g_per_cm3": 9.51, "volume_Å3_per_atom": 21.38, "magnetic_order": "antiferromagnetic", "kind_of_order_is_decided_in_this_method": true, "net_moment_μB_per_formula_unit": 0.0, "formation_energy_with_spin_orbit_eV_per_atom": -1.043, "band_gap_with_spin_orbit_eV": 1.24, "dimensions_of_bonding": 3, "is_polar": false, "nearest_neighbours_Å": {"Gd–H": 2.37, "Gd–Po": 3.23}, "neighbours": {"Gd": "3 H at 2.37 Å and 6 Po at 3.23 Å [GdH₃ trigonal plane]", "H": "3 Gd at 2.37 Å [HGd₃ trigonal plane]", "Po": "6 Gd at 3.23 Å"}, "lowest_mixture_of_other_formulas": [{"formula": "Gd2Po3", "space_group": "Fddd", "share_of_atoms": 0.556, "formation_energy_eV_per_atom": -1.344, "structure_is_by_analogy": true}, {"formula": "GdH3", "space_group": "P-3c1", "share_of_atoms": 0.444, "formation_energy_eV_per_atom": -0.674, "structure_is_from": "the Materials Project"}], "energy_above_that_mixture_meV_per_atom": -66}, "notes_on_the_results": {"notes": ["Through its 3 H, Gd shares corners with 6 Gd (Gd–H–Gd 120°). That count leaves out Po.", "The formation energy is relative to ferromagnetic hcp Gd, H₂ molecules and simple cubic Po.", "The relaxed crystal is itself among the listed phases, one built by analogy with a form of GdHSe."]}, "run_times": {"relaxation_and_ground_state": ["Our DFT code, r²SCAN single point, 15 runs (spin-polarised): from 10 s (3 atoms, 5×5×5 k-mesh, light settings) to 2.2 min (12 atoms, 72 k-points, light settings) on 4 vCPUs (Intel Xeon), summing to 7.7 min.", "Our DFT code, r²SCAN relaxation (3 atoms, 180 k-points, spin-polarised, 7 steps): 61 s on 4 vCPUs (Intel Xeon).", "Our DFT code, r²SCAN single point with band energies, 3 runs (6 atoms, spin-polarised): from 18 s (75 k-points, bands at 10 k-points) to 84 s (405 k-points, bands at 61 k-points) on 4 vCPUs (Intel Xeon), summing to 2.4 min.", "Our DFT code, r²SCAN+SOC single point with band energies (6 atoms, 75 k-points, bands at 10 k-points): 2.5 min on 4 vCPUs (Intel Xeon).", "Our DFT code, r²SCAN+SOC single point with band energies (6 atoms, 75 k-points, with a search for the band edges over many further k-points): 2.0 min on 16 vCPUs (Intel Xeon).", "Together these used 87 vCPU-minutes."]}}